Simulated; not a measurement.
{"formula": "Na4Ge2Se5", "space_group": "P-1", "property": "surface energy and band edges", "of": {"face": "(1 2 3)", "termination": "Ge, with Na4Se5 at 0.59 Å beneath it as cut"}, "method": {"name": "r²SCAN+rVV10 on a slab", "program": "dft"}, "notes": ["The cut breaks 8.8 Na–Se (2.92 to 3.15 Å) and 2.2 Ge–Se (2.32 to 2.46 Å) bonds per nm², for the two new faces together.", "The slab is bare and stoichiometric. A learned potential (PET-OMat) chose its cut and starting positions, from which r²SCAN+rVV10 relaxed it, with its middle held.", "The remaining notes are on the crystal's structure and ground state.", "The gap in r²SCAN+rVV10 is typically 20 to 30% too narrow, by our tests."], "caution": "Some of these results are doubtful; see the notes after them.", "values": {"surface_energy_J_per_m2": null, "ionisation_energy_eV": null, "electron_affinity_eV": null}, "structure": {"cell": {"a": 7.017, "b": 8.034, "c": 10.609, "alpha": 73.48, "beta": 70.9, "gamma": 81.74}, "sites": [["Na", "1a", 0, 0, 0], ["Na", "1h", 0.5, 0.5, 0.5], ["Na", "2i", 0.0858, 0.4803, 0.3148], ["Na", "2i", 0.2045, 0.9998, 0.5923], ["Na", "2i", 0.2728, 0.493, 0.8967], ["Ge", "2i", 0.382, 0.1577, 0.1671], ["Ge", "2i", 0.4258, 0.8428, 0.2299], ["Se", "2i", 0.057, 0.245, 0.1539], ["Se", "2i", 0.1623, 0.7485, 0.43], ["Se", "2i", 0.2558, 0.2463, 0.7451], ["Se", "2i", 0.3555, 0.742, 0.0521], ["Se", "2i", 0.4609, 0.2541, 0.33]], "relaxed_in": "r²SCAN+rVV10", "starting_structure": "a calculated one from the Materials Project", "slab": {"atoms": 132, "thickness_A": 17.9, "surface_cell": {"a": 12.06, "b": 15.14, "gamma": 95.5}}}, "ground_state": {"method": "r²SCAN+rVV10", "program": "dft", "energy_above_hull_meV_per_atom": 0, "magnetic_order": "none"}, "notes_on_the_results": {"notes": ["More than 3.5 Å below the face, neighbouring atoms move 0.5 Å against each other as the slab relaxes, so it may no longer be a piece of this crystal. So its figures are unreliable, and none is given as a value."], "on_the_method": {"known_error": "None applies, since it gives no value."}}, "run_times": {"this_property": ["The learned potential PET-OMat, first guess at the structure, which DFT may not use (22 atoms): 8 s on 4 vCPUs (AMD EPYC).", "The learned potential PET-OMat, screening and relaxations of candidate slabs, 4 runs: from 88 s (at most 128 atoms, 1 face) to 12 min (at most 128 atoms, 18 faces) on 16 vCPUs, summing to 19 min.", "r²SCAN+rVV10 single point, 19 runs: from 6 s (22 atoms, 24 k-points) to 3.6 min (66 atoms, 42 k-points, cell with vacuum) on 16 vCPUs, summing to 28 min.", "r²SCAN+rVV10 relaxation in a fixed cell, 8 runs (cell with vacuum): from 70 s (132 atoms, 2 k-points, 6 steps) to 6.8 min (132 atoms, 4 k-points, 7 steps) on 16 vCPUs, summing to 25 min.", "r²SCAN+rVV10 single point with band energies, 6 runs: from 13 s (22 atoms, 24 k-points, bands at 1 k-point) to 12 min (132 atoms, 6 k-points, bands at 14 k-points, cell with vacuum) on 16 vCPUs, summing to 28 min.", "HSE06 single point with band energies (22 atoms, 24 k-points, bands at 6 k-points): 38 s on 32 vCPUs (Intel Xeon).", "HSE06 single point, 3 runs (88 atoms, cell with vacuum): from 1.9 min (1 k-point) to 9.1 min (2 k-points) on 16 vCPUs, summing to 14 min.", "Together these used 31 vCPU-hours.", "These runs were for 5 cuts of its faces together."]}}